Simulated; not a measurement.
{"formula": "Ge(SeO3)2", "space_group": "Pa-3", "property": "elastic stiffness", "method": {"name": "r²SCAN, from the stresses under strains of about 1% with the atoms relaxed, at 0 K", "program": "dft", "known_error": "In our tests of r²SCAN on semiconductors and insulators without moments, the bulk modulus was typically 6% from the measured one (167 crystals), and the shear modulus 4%, mostly too high (57)."}, "notes": ["The constants are the independent ones, in Voigt's notation.", "The first three moduli are a polycrystal's, as Hill's means of Reuss's and Voigt's bounds, and they give the sound speeds and the Debye temperature. The hydrostatic bulk modulus is a single crystal's, in the limit of zero pressure. The minimum conductivity is Cahill's estimate of what vibrations alone would carry in the same solid fully disordered, at high temperature, and isn't the crystal's.", "An elastically stable crystal can still have unstable vibrations.", "The remaining notes are on the crystal's structure and ground state.", "The gap in r²SCAN is typically 20 to 30% too narrow, by our tests."], "caution": "The crystal's structure or ground state is in some doubt; see the notes after the results.", "values": {"bulk_modulus_GPa": 62.8, "shear_modulus_GPa": 43.9, "young_modulus_GPa": 107, "poisson_ratio": 0.22, "elastically_stable": true, "elastic_constants_GPa": {"C11": 93.7, "C12": 47.3, "C44": 67.3}, "density_g_per_cm3": 4.57, "hydrostatic_bulk_modulus_GPa": 62.8, "bulk_modulus_bounds_GPa": [62.8, 62.8], "shear_modulus_bounds_GPa": [38.2, 49.7], "universal_anisotropy_index": 1.5, "bulk_over_shear_modulus": 1.43, "young_moduli_along_x_y_z_GPa": [62.0, 62.0, 62.0], "linear_compressibilities_along_x_y_z_per_TPa": [5.31, 5.31, 5.31], "longitudinal_sound_speed_km_per_s": 5.15, "transverse_sound_speed_km_per_s": 3.1, "mean_sound_speed_km_per_s": 3.43, "debye_temperature_K": 432, "minimum_lattice_thermal_conductivity_W_per_m_K": 1.1}, "measured": ["Measured: density 4.64 g/cm³ (β, cubic, single crystal, X-ray density from lattice parameters)."], "structure": {"cell": {"a": 7.799}, "sites": [["Ge", "4a", 0, 0, 0], ["Se", "8c", 0.3297, 0.3297, 0.3297], ["O", "24d", 0.0279, 0.7384, 0.4699]], "relaxed_in": "r²SCAN", "starting_structure": "a calculated one from the Materials Project"}, "ground_state": {"method": "r²SCAN", "program": "dft", "energy_above_hull_meV_per_atom": 5, "magnetic_order": "none"}, "notes_on_the_results": {"notes": ["The remaining notes are on the crystal's structure and ground state.", "The crystal lies 5 meV per atom above another structure of this formula, one from the Materials Project in space group P2_1/c."]}, "run_times": {"this_property": ["r²SCAN relaxation in a fixed cell for the elastic constants, 3 runs (36 atoms, 54 k-points): from 10 s (1 step) to 43 s (5 steps) on 16 vCPUs (AMD EPYC), summing to 90 s."]}}